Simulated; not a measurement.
{"material": "amorphous Zr₀.₈Sn₀.₂O₂ on 4H-SiC", "family": "amorphous insulators on GaN and silicon carbide", "design": {"channel": "4H-SiC", "host": "Zr", "guest": "Sn", "share": 0.2, "nitrogen": 0}, "what": "one cell of amorphous Zr₀.₈Sn₀.₂O₂", "formula": "Sn7Zr28O70", "method": "Quenched from the melt with the learned potential PET-MAD, which also gave the vibrations, and relaxed with its cell in r²SCAN (our DFT code). The gap with vibrations is from one snapshot, so its difference from the gap at rest is noisy. A gap is at Γ. It passes over one filled level for every 20 anions, and up to as many empty ones that are spread over fewer than ten atoms. The optical permittivity is from r²SCAN in VASP.", "check_against_measurements": {"summary": "Barriers for holes were compared with 18 photoemission values from three groups, mostly of simple oxides on GaN. A change of insulator within one group's values was 0.63 eV off, against 1.03 eV for predicting no change, but among the metal oxides alone it was hardly better than predicting no change. Barriers for electrons failed the same check (1.6 eV off, no better than no change), and oxynitrides, the interface's own dipole and the other properties are unchecked.", "properties": {"barrier for holes": {"bar": "missed, with an error in a change of 0.63 eV, where 0.5 was allowed and predicting no change gives 1.03", "least_change_taken_as_resolved": "0.65 eV"}}, "failed": {"barrier for electrons": "an error in a change of 1.63 eV, against a bar of 0.50 and 1.60 for predicting no change"}}, "known_limit": "Against 12 measured cases on GaN and SiC, ten of this method's conduction edges were within about 0.8 eV, as often high as low. MgO's was about 3 eV too low, and that of an oxide of Al and Ti 1.5 eV too high. So a change in the barrier for electrons between insulators was no better than predicting none.", "caveats": ["By our own rule, a cell is partly crystallised if its cations' strongest Bragg peak is over half a perfect crystal's. Glassy ones have 0.15 to 0.4 of it, and some lie between.", "The hybrid's gaps of these glasses can miss those of real films by about 2 eV either way. Silica's is 9.9 eV against a measured 8.9 (Afanas'ev and Stesmans, 2000), and MgO's barriers on GaN are 2.3 eV for holes and 0.1 for electrons, against a measured 1.2 and 2.8 (Supardan and colleagues, 2019)."], "quench_ps": 14.4, "partly_crystallised": false, "density_g_cm3": 5.533, "optical_permittivity_zz": 4.424, "gap_ev": {"r2scan": 3.787, "hse06": 4.87, "dielectric_dependent_pbe0": 5.397, "dielectric_dependent_pbe0_with_vibrations": 5.146}, "cations": {"Sn": {"anions_around": 5.857, "median_bond_angstrom": 2.057}, "Zr": {"anions_around": 6.571, "median_bond_angstrom": 2.135}}, "largest_force_left_ev_angstrom": 0.038, "structure_from_learned_potential": {"lattice_angstrom": [[11.082, 0.0, 0.0], [0.0, 11.082, 0.0], [0.0, 0.0, 11.082]], "sites_fractional": [["O", 0.0402, 0.4742, 0.5695], ["Zr", 0.3189, 0.398, 0.8719], ["Zr", 0.1651, 0.4387, 0.13], ["O", 0.5982, 0.2353, 0.6904], ["Sn", 0.7717, 0.3968, 0.3503], ["O", 0.5808, 0.8395, 0.2497], ["O", 0.9575, 0.8129, 0.916], ["Sn", 0.1066, 0.3409, 0.677], ["O", 0.3162, 0.7119, 0.6209], ["O", 0.7266, 0.4445, 0.7334], ["Zr", 0.9677, 0.8091, 0.7236], ["O", 0.4169, 0.2473, 0.8644], ["O", 0.7686, 0.9803, 0.249], ["Zr", 0.8045, 0.6828, 0.9549], ["O", 0.1035, 0.8578, 0.1142], ["O", 0.4128, 0.233, 0.5288], ["O", 0.5593, 0.6296, 0.1152], ["O", 0.6708, 0.4818, 0.2334], ["O", 0.5846, 0.7384, 0.6048], ["Zr", 0.5697, 0.1521, 0.8627], ["O", 0.2881, 0.8278, 0.2738], ["O", 0.9335, 0.6642, 0.0946], ["Zr", 0.6082, 0.8443, 0.7489], ["O", 0.3929, 0.9902, 0.5132], ["O", 0.4449, 0.705, 0.3897], ["O", 0.002, 0.0666, 0.9981], ["O", 0.1747, 0.2645, 0.8337], ["Zr", 0.0852, 0.2048, 0.3543], ["O", 0.2252, 0.4716, 0.7198], ["O", 0.2047, 0.8981, 0.9087], ["O", 0.934, 0.3312, 0.9924], ["Zr", 0.1525, 0.6234, 0.6015], ["Zr", 0.4637, 0.6998, 0.9708], ["Zr", 0.2649, 0.1166, 0.5636], ["O", 0.7783, 0.6798, 0.3187], ["O", 0.2896, 0.7216, 0.0314], ["O", 0.9379, 0.3727, 0.739], ["O", 0.7534, 0.4901, 0.5092], ["Zr", 0.6095, 0.392, 0.6025], ["O", 0.1366, 0.8446, 0.6124], ["Zr", 0.6091, 0.6568, 0.2877], ["O", 0.0584, 0.3008, 0.1988], ["O", 0.7833, 0.8564, 0.0488], ["O", 0.4762, 0.4865, 0.6803], ["O", 0.9378, 0.9375, 0.5502], ["O", 0.7396, 0.068, 0.553], ["Zr", 0.9529, 0.6452, 0.279], ["Sn", 0.268, 0.6519, 0.3174], ["O", 0.2787, 0.2469, 0.2878], ["O", 0.1544, 0.5223, 0.9717], ["Zr", 0.7642, 0.1081, 0.3704], ["Zr", 0.8423, 0.9957, 0.8975], ["O", 0.8742, 0.6389, 0.792], ["O", 0.4322, 0.7936, 0.8106], ["Zr", 0.1074, 0.7074, 0.9926], ["Zr", 0.6315, 0.9645, 0.1019], ["O", 0.9619, 0.835, 0.3079], ["Zr", 0.2867, 0.9096, 0.0934], ["O", 0.0834, 0.1635, 0.6429], ["O", 0.9958, 0.9977, 0.7751], ["Zr", 0.9059, 0.0984, 0.6328], ["Zr", 0.1483, 0.0854, 0.8766], ["O", 0.8014, 0.2484, 0.2466], ["O", 0.8131, 0.1553, 0.7982], ["O", 0.3806, 0.0253, 0.2207], ["Zr", 0.0706, 0.883, 0.446], ["Zr", 0.5555, 0.1068, 0.5573], ["O", 0.7902, 0.0868, 0.0545], ["O", 0.653, 0.2976, 0.9465], ["Sn", 0.8077, 0.3517, 0.8696], ["O", 0.5363, 0.0122, 0.7117], ["O", 0.1925, 0.2927, 0.4955], ["Zr", 0.9328, 0.9241, 0.1523], ["Sn", 0.4539, 0.6187, 0.5594], ["O", 0.129, 0.6158, 0.1938], ["Sn", 0.9211, 0.2035, 0.1116], ["Zr", 0.2709, 0.8474, 0.7469], ["Zr", 0.3818, 0.1974, 0.1285], ["O", 0.793, 0.8784, 0.7496], ["O", 0.9294, 0.1864, 0.4585], ["O", 0.7479, 0.5075, 0.9803], ["O", 0.6715, 0.2736, 0.4485], ["Zr", 0.8748, 0.5275, 0.6414], ["O", 0.6363, 0.7263, 0.8928], ["O", 0.308, 0.4862, 0.2522], ["Zr", 0.4457, 0.9157, 0.3477], ["O", 0.1308, 0.7075, 0.7864], ["O", 0.2667, 0.0349, 0.7279], ["O", 0.4955, 0.3303, 0.1618], ["O", 0.2577, 0.0864, 0.027], ["Sn", 0.5941, 0.4422, 0.0633], ["O", 0.9905, 0.0806, 0.2417], ["O", 0.12, 0.6968, 0.4184], ["O", 0.5122, 0.4758, 0.4442], ["O", 0.6493, 0.9811, 0.9059], ["O", 0.1607, 0.046, 0.4253], ["O", 0.5298, 0.1115, 0.0501], ["O", 0.2815, 0.5358, 0.4772], ["Zr", 0.35, 0.3732, 0.4049], ["O", 0.5795, 0.0532, 0.3793], ["O", 0.2804, 0.334, 0.0439], ["O", 0.4682, 0.8691, 0.0488], ["O", 0.9635, 0.6852, 0.587], ["O", 0.9323, 0.4738, 0.3243], ["O", 0.4522, 0.5055, 0.9484]]}, "structure_after_r2scan": {"lattice_angstrom": [[11.115, -0.192, 0.123], [-0.192, 10.946, 0.039], [0.123, 0.039, 11.117]], "sites_fractional": [["O", 0.0425, 0.4757, 0.5746], ["Zr", 0.3435, 0.39, 0.8494], ["Zr", 0.1668, 0.441, 0.1219], ["O", 0.5982, 0.2318, 0.6849], ["Sn", 0.7664, 0.3952, 0.3517], ["O", 0.5818, 0.839, 0.2488], ["O", 0.9592, 0.8163, 0.9183], ["Sn", 0.104, 0.3429, 0.6839], ["O", 0.3209, 0.7152, 0.623], ["O", 0.7249, 0.4461, 0.7368], ["Zr", 0.9721, 0.815, 0.7258], ["O", 0.4204, 0.2353, 0.8493], ["O", 0.7736, 0.9815, 0.238], ["Zr", 0.8036, 0.6875, 0.9558], ["O", 0.1096, 0.8587, 0.1142], ["O", 0.4141, 0.2327, 0.5204], ["O", 0.5615, 0.6279, 0.117], ["O", 0.6719, 0.4808, 0.2337], ["O", 0.5883, 0.7255, 0.6107], ["Zr", 0.5777, 0.1459, 0.8592], ["O", 0.2916, 0.8248, 0.2696], ["O", 0.9263, 0.6901, 0.1088], ["Zr", 0.6114, 0.8396, 0.7488], ["O", 0.3883, 0.9897, 0.5119], ["O", 0.4442, 0.7101, 0.3937], ["O", 0.9914, 0.0573, 0.0069], ["O", 0.1786, 0.2617, 0.8304], ["Zr", 0.0847, 0.2052, 0.3493], ["O", 0.2249, 0.4753, 0.7238], ["O", 0.2136, 0.9, 0.9072], ["O", 0.9319, 0.3212, 0.9888], ["Zr", 0.156, 0.6264, 0.6069], ["Zr", 0.4633, 0.6965, 0.9736], ["Zr", 0.261, 0.1197, 0.5598], ["O", 0.7749, 0.6771, 0.3282], ["O", 0.2876, 0.7151, 0.0299], ["O", 0.9347, 0.3745, 0.7423], ["O", 0.7587, 0.4867, 0.5129], ["Zr", 0.6109, 0.3925, 0.6046], ["O", 0.1455, 0.8572, 0.6158], ["Zr", 0.6076, 0.6551, 0.2922], ["O", 0.0577, 0.3026, 0.1939], ["O", 0.7804, 0.8635, 0.0436], ["O", 0.4654, 0.4719, 0.6833], ["O", 0.9404, 0.936, 0.5591], ["O", 0.7368, 0.0593, 0.552], ["Zr", 0.9512, 0.643, 0.2849], ["Sn", 0.2681, 0.649, 0.3199], ["O", 0.2755, 0.2465, 0.2791], ["O", 0.1135, 0.5315, 0.9819], ["Zr", 0.7674, 0.1012, 0.3697], ["Zr", 0.8382, 0.9991, 0.9], ["O", 0.8763, 0.6433, 0.7929], ["O", 0.4344, 0.7891, 0.8141], ["Zr", 0.1074, 0.7141, 0.9857], ["Zr", 0.6298, 0.9698, 0.1008], ["O", 0.966, 0.8332, 0.3155], ["Zr", 0.2921, 0.9089, 0.0944], ["O", 0.079, 0.1694, 0.6334], ["O", 0.9951, 0.0079, 0.78], ["Zr", 0.9004, 0.0983, 0.6321], ["Zr", 0.1487, 0.0831, 0.8822], ["O", 0.7964, 0.2459, 0.2486], ["O", 0.8004, 0.155, 0.7948], ["O", 0.3879, 0.027, 0.2186], ["Zr", 0.0721, 0.8812, 0.4521], ["Zr", 0.5536, 0.1045, 0.5541], ["O", 0.7699, 0.1056, 0.0413], ["O", 0.6439, 0.304, 0.9437], ["Sn", 0.8055, 0.3538, 0.8743], ["O", 0.5335, 0.0031, 0.7082], ["O", 0.1969, 0.2947, 0.4861], ["Zr", 0.9367, 0.908, 0.1514], ["Sn", 0.4511, 0.6138, 0.5614], ["O", 0.1247, 0.6074, 0.2091], ["Sn", 0.9147, 0.1979, 0.1145], ["Zr", 0.2826, 0.8565, 0.7434], ["Zr", 0.3781, 0.2001, 0.1227], ["O", 0.796, 0.8796, 0.7525], ["O", 0.9261, 0.1839, 0.4566], ["O", 0.7571, 0.5077, 0.9869], ["O", 0.6691, 0.2696, 0.4533], ["Zr", 0.8761, 0.5296, 0.6436], ["O", 0.6381, 0.7202, 0.8921], ["O", 0.314, 0.4893, 0.2478], ["Zr", 0.4458, 0.9135, 0.3471], ["O", 0.1338, 0.714, 0.7854], ["O", 0.2644, 0.0451, 0.7281], ["O", 0.4949, 0.3303, 0.1676], ["O", 0.2483, 0.0874, 0.0346], ["Sn", 0.5953, 0.4446, 0.0655], ["O", 0.9895, 0.0787, 0.2424], ["O", 0.1307, 0.7007, 0.428], ["O", 0.52, 0.4836, 0.4447], ["O", 0.6441, 0.9745, 0.9039], ["O", 0.1599, 0.0469, 0.4212], ["O", 0.5196, 0.1101, 0.0389], ["O", 0.2866, 0.5337, 0.4787], ["Zr", 0.3521, 0.3717, 0.3967], ["O", 0.5835, 0.0479, 0.3783], ["O", 0.2878, 0.3459, 0.0301], ["O", 0.4701, 0.8651, 0.0517], ["O", 0.9702, 0.6907, 0.5874], ["O", 0.9292, 0.4685, 0.3276], ["O", 0.4618, 0.5034, 0.9441]]}, "run_times": ["r²SCAN and HSE06 on the channel's crystal in our DFT code (8 atoms): 8 s on 16 vCPUs (Intel Xeon).", "melt, quench and vibrations of the glass with PET-MAD, 6 runs (105 atoms): 2,081 to 3,328 s each on 4 vCPUs (AMD EPYC).", "r²SCAN relaxation of the glass in our DFT code, 6 runs (105 atoms): 157 to 739 s each on 16 vCPUs (AMD EPYC, Intel Xeon).", "levels of the glass in our DFT code, once with HSE06 and twice with dielectric-dependent PBE0, 6 runs (105 atoms): 251 to 497 s each on 16 vCPUs (AMD EPYC, Intel Xeon).", "melt and quench of the insulator on the channel with PET-MAD, 10 runs (270 atoms): 1,268 to 1,880 s each on 16 vCPUs (AMD EPYC).", "r²SCAN relaxation of the stack in our DFT code, 10 runs (366 atoms): 175 to 508 s each on 16 vCPUs (AMD EPYC, Intel Xeon)."]}